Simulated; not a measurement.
{"formula": "Ba2MgSi2O7", "space_group": "C2/c", "property": "refractive index and optical absorption", "method": {"name": "r²SCAN by independent particles, moved to HSE06's gap, without excitons, local fields, phonons or spin–orbit coupling", "program": "dft", "known_error": "In our tests on 54 crystals with direct gaps over 1.2 eV, it missed the refractive index measured below the gap by 3% on average, while Abbe numbers were about a quarter too high, and absorption near the edge was often only half the measured."}, "notes": ["The onsets share the error of HSE06's gap. In our tests on 19 crystals other than halides to which it gave over 6 eV, HSE06 missed the measured gap, mostly an edge of absorption, by 0.65 eV on average, and was usually too narrow.", "The remaining notes are on the crystal's structure and ground state.", "The gap in r²SCAN is typically 20 to 30% too narrow, by our tests."], "structure": {"cell": {"a": 8.429, "b": 10.739, "c": 8.463, "beta": 110.77}, "sites": [["Ba", "8f", 0.2264, 0.0437, 0.4742], ["Mg", "4e", 0, 0.7417, 0.25], ["Si", "8f", 0.1145, 0.2835, 0.1367], ["O", "4e", 0, 0.3343, 0.25], ["O", "8f", 0.0291, 0.3523, 0.9551], ["O", "8f", 0.1105, 0.1337, 0.132], ["O", "8f", 0.1983, 0.1567, 0.7673]], "relaxed_in": "r²SCAN", "starting_structure": "a calculated one from the Materials Project"}, "values": {"refractive_index_at_long_wavelengths": 1.68, "electronic_permittivity": 2.82, "refractive_index_at_589_nm": 1.69, "refractive_index_at_589_nm_by_polarisation": {"at 47° from a": 1.69, "at 26° from c": 1.69, "along b": 1.71}, "birefringence_at_long_wavelengths": 0.02, "birefringence_at_589_nm": 0.021, "abbe_number": 62, "onset_of_direct_absorption_at_1_per_μm_eV": 6.74, "onset_above_band_gap_eV": 0.48, "onset_of_direct_absorption_at_10_per_μm_eV": 7.49, "direct_absorption_at_589_nm_per_μm": 0, "efficiency_of_an_ideal_solar_cell_0.5_μm_thick_by_direct_absorption_percent": 0.0}, "ground_state": {"method": "r²SCAN", "program": "dft", "energy_above_hull_meV_per_atom": 0, "magnetic_order": "none"}, "notes_on_the_results": {"notes": ["Every transition is moved up by 1.03 eV, which makes the least direct gap 6.40 eV, as in HSE06. The band gap in HSE06 is 6.25 eV, and without phonons nothing is absorbed between the two.", "The transition across r²SCAN's least direct gap, at Γ, is forbidden or nearly so: its Kane energy 2|p|²/m is under 0.01 eV. The first transition at that point whose mean Kane energy is 1 eV or more lies 0.35 eV higher.", "Direct absorption that is under 1 per μm, but can still matter in a thick piece, begins at the least direct gap of 6.40 eV.", "Some polarisation reaches 1 per μm at 6.57 eV, and at 7.01 eV all of them do, a spread of 0.43 eV. The first polarisation lies at 33° from a and the last along b, 90° apart.", "Up to 13 eV, the mean ε₂, smoothed, has a peak of 3.3 at 9.8 eV."]}, "run_times": {"this_property": ["HSE06 single point with band energies (24 atoms, 18 k-points, bands at 1 k-point): 21 s on 16 vCPUs (AMD EPYC).", "r²SCAN single point with independent-particle optics, 2 runs (24 atoms, 48 k-points): 41 s (1 k-point for the optics, 67 empty bands) and 12 min (96 empty bands) on 4 vCPUs.", "Together these used 56 vCPU-minutes."]}}